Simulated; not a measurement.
{"formula": "MnPS3", "space_group": "C2/m", "property": "the paramagnet's gap, local moment and mass enhancement, from its frontier d bands alone", "method": {"name": "DMFT on the frontier bands, starting from the crystal as relaxed in r²SCAN+rVV10", "program": "w2dynamics 1.1.5; Quantum ESPRESSO 7.5; our DFT code; TRIQS 4.0.2", "settings": {"bands": "r2scan", "kelvin": 600}, "run_in": "r²SCAN+DMFT on the frontier bands at 600 K", "in_general": "Dynamical mean-field theory, by quantum Monte Carlo without magnetic order, on only the r²SCAN d bands at the Fermi level, which must stand apart. U and J come from the constrained RPA, raised by 15% (PBEsol's by 30%) where only some d orbitals count. Only density–density terms are kept. Correlations between atoms, spin–orbit coupling and other bands, which may narrow a gap, are left out. Quantum ESPRESSO gives the bands, our DFT code U and J, w2dynamics the impurity's solution, and TRIQS the lattice sums. Our own scripts choose the bands, run the loop, fit the self-energy, and derive gaps, masses and γ."}, "values": {"paramagnet's_state_by_DMFT_on_the_frontier_bands_(insulator_semimetal_bad_metal_damped_metal_or_Fermi_liquid)": null, "paramagnet's_gap_by_DMFT_on_the_frontier_bands_in_eV": null, "gap_clear_of_the_other_bands_in_DMFT_on_the_frontier_bands": null, "mass_enhancement_by_DMFT_on_the_frontier_bands": null, "electronic_heat_capacity_coefficient_γ_by_DMFT_on_the_frontier_bands_per_formula_unit_in_mJ/(mol_K²)": null, "paramagnet's_lasting_local_moment_along_one_axis_by_DMFT_on_the_frontier_bands_in_μB": null, "instantaneous_local_moment_along_one_axis_by_DMFT_on_the_frontier_bands_in_μB": null}, "structure": {"cell": {"a": 6.03, "b": 10.45, "c": 6.781, "beta": 107.02}, "sites": [["Mn", "4g", 0, 0.1673, 0], ["P", "4i", 0.4438, 0, 0.8305], ["S", "4i", 0.2558, 0, 0.248], ["S", "8j", 0.2449, 0.3373, 0.2497]], "relaxed_in": "r²SCAN+rVV10", "starting_structure": "a calculated one from the Materials Project"}, "notes_on_the_results": {"notes": ["DMFT of the paramagnet at 600 K, by w2dynamics and TRIQS on Mn's d bands alone, which in Quantum ESPRESSO's r²SCAN (with PBEsol's pseudopotentials) without spin are 2.88 eV wide and hold 5 electrons in five orbitals on each Mn. The constrained RPA, by our DFT code, gives U = 3.1 and J = 0.43 eV. They aren't raised where all five orbitals count, so a like crystal in which fewer count is treated as more strongly correlated. Without spin, r²SCAN split the d orbitals of the high-spin salts Li₆MnCl₈, MnPS₃ and CoCl₂ about twice as far as PBEsol did. With five electrons that lowers the cost of moving one, and can give a false low spin.", "The loop did not settle: the Monte Carlo's chains were in different spin states of Mn. That happens close to a Mott transition or a change of spin state, and in a lightly doped Mott insulator. The state and numbers below are only those of its last iterations, and don't count as results.", "The paramagnet is an insulator, with a gap of 1.9 eV, where the bands have none. That counts these bands alone. In r²SCAN the nearest others lie 2.1 eV below the Fermi level and 2.0 eV above it, which is outside the gap if it opens evenly about that level.", "The number of electrons on each Mn fluctuates by ±0.18. Electrons in each orbital (x lies along a, and z at right angles to a and b): t₂g 1.01; t₂g 1.01; t₂g (dz²) 1.01; eg 0.98; eg 0.98. The bands have 1.63, 1.61, 1.72, 0.02 and 0.02.", "Its moment is 4.93 μB at any instant, as a root mean square along one axis, and 4.92 μB of that lasts rather than being screened. The states peak at roughly −3.1, −1.7, +1.7 and +3.2 eV from the middle of the gap. The gap is found from a self-energy that is continued from imaginary frequencies, so gaps that differ by under about 0.4 eV may differ only by noise."]}, "run_times": {"this_calculation": ["Quantum ESPRESSO, r²SCAN ground state and orbital-projected bands (10 atoms): 6.0 min on 16 vCPUs (AMD EPYC)."]}}